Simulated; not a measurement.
{"material": "amorphous SiO₂/largely crystalline HfO₂ with an oxide layer of 75% P and 25% Zr", "family": "dipole layers between amorphous silica and largely crystalline hafnia", "design": {"dopant": "Zr", "codopant": "P", "share": 75}, "added_cations_1e14_per_cm2": {"P": 5.44, "Zr": 1.81}, "method": "Learned potentials made this structure. NEP89 quenched the two films, and PET-MAD relaxed them, and then, with every mass set to 25 u, melted the middle of the stack at 5000 K, held it at 3200 K for 4.5 ps, cooled it to 1400 K in 9 ps and then to 100 K, and relaxed it. r²SCAN at 500 eV (PAW, Γ point, dipole correction) then relaxed it for up to 12 steps, towards 0.12 eV/Å. Atoms tagged 0 stayed where the potentials put them, and those tagged 2 moved as one body. The undoped stacks' and crystalline oxides' values were calculated beforehand in the DFT code, with the same PAW files. A threshold shift is the vacuum step of a blank, which is the same stack with a layer of HfO₂, less this stack's. In trials with P alone, no chain of bonds joined the silica to the hafnia in 3 of 16 cells. The shift of such a cell is that of two separate faces with the oxide between them, and not of a bonded gate stack.", "check_against_measurements": "This method missed its check: for six elements, differences between mean shifts were 0.32 V off, where 0.25 was allowed and predicting no change gives 0.44. That supports a large change's direction, and not its size. The other quantities are unchecked. No measured shift was compared for P. No measured shift was compared for Zr.", "limits": "There is no silicon channel, gate metal or fixed charge, and the layer was put at the interface by hand. The potentials have no explicit long-range electrostatics. PET-MAD's energies favour large dipoles more than r²SCAN's do, so it probably exaggerates differences between layers. The slab's free faces can set its gap. The melt's height is fixed by an assumed volume for each oxide, which the added thickness mostly repeats.", "note": "This is one small glass. Its step scatters from glass to glass by 0.6 to 1.2 V, depending on the layer, so only the mean of many is a prediction. A state's shares are as the DFT code divides it among the atoms, and another division would give other shares.", "zero_of_the_shifts": "The blank only adds HfO₂ to HfO₂, which should shift nothing, yet its vacuum step lies 0.26 ± 0.05 V from that of the stack with no layer, for an unknown cause. So the zero of these shifts is unsure by about that much, and those from the blank were mostly more negative than the measured ones.", "threshold_shift_of_all_cells_V": {"mean": -0.471, "standard_error": 0.108, "cells": 128, "mean_from_the_stack_with_no_layer": -0.206}, "r2SCAN": {"vacuum_step_hafnia_less_silica_eV": -0.997, "slab_gap_eV": 3.979, "highest_filled_state_shares": {"O": 0.95, "Si": 0.0, "Hf": 0.05, "Zr": 0.0, "P": 0.0}, "lowest_empty_state_shares": {"O": 0.42, "Si": 0.0, "Hf": 0.57, "Zr": 0.0, "P": 0.01}, "threshold_shift_V": -0.294, "largest_force_left_eV_per_angstrom": 0.079, "dopants": {"P": {"effective_coordination_number": 3.87, "oxygen_bond_angstrom": 1.538, "share_of_its_oxygens_on_Si": 0.0, "share_of_its_oxygens_on_Hf": 0.74}, "Zr": {"effective_coordination_number": 4.48, "oxygen_bond_angstrom": 2.021, "share_of_its_oxygens_on_Si": 0.0, "share_of_its_oxygens_on_Hf": 0.44}}, "Si_O_Si_bridges": 48, "oxygens_on_one_Si": 0, "O_O_bonds": 0}, "structure_from_the_learned_potentials": {"cell_angstrom": [10.5, 10.5, 30.0], "elements": "O Si O Si O O O Si Si Si Si O O O O O O O Si O O O O O O O O Si Si O O O Si Si Si Si O O O O O Si O Si Si O O Si O O O Si Si Si O O Si O O O O O O O O O O Si Si O O Si O O O Hf Hf O O O O Hf Hf O O Hf O O O Hf Hf O Hf O O O O O O Hf Hf Hf O Hf Hf O O O O O O O O O Hf Hf Hf O O O O Hf Hf O O O Hf O O Hf O Hf Hf O Hf O O O O Hf O O O O Zr P O O O O Zr P O P O O O O P O O O P O P O O O O O O", "tags": "000111001000100001110011001000101100001100001110000111111100111110111110122111221122221221111121112222111211111111122221222222111121212122122222111111111111111111111111111", "positions_angstrom": [[5.39, 8.342, 5.728], [2.246, 3.444, 5.812], [2.34, 6.485, 7.796], [2.426, 8.979, 11.427], [9.052, 5.307, 10.536], [6.264, 9.315, 12.462], [1.194, 2.421, 5.095], [0.856, 8.887, 6.311], [7.724, 4.598, 9.953], [4.861, 2.137, 6.427], [2.404, 6.354, 6.167], [0.125, 1.775, 7.42], [8.82, 9.995, 12.529], [1.341, 10.381, 5.873], [5.27, 7.155, 8.044], [6.27, 3.005, 6.439], [5.158, 4.375, 8.287], [3.106, 3.814, 9.672], [1.775, 1.349, 11.074], [5.662, 6.737, 12.478], [3.773, 2.955, 5.52], [7.704, 4.504, 8.322], [6.125, 3.79, 20.966], [3.855, 5.023, 11.797], [3.962, 6.274, 5.798], [1.108, 8.76, 7.908], [2.4, 8.058, 10.088], [6.443, 4.4, 7.291], [5.823, 9.786, 6.342], [7.312, 9.922, 5.753], [7.462, 10.462, 10.323], [1.628, 7.661, 5.572], [5.474, 5.253, 11.853], [6.434, 2.679, 11.502], [0.986, 2.712, 8.4], [5.941, 8.342, 8.9], [6.418, 5.698, 6.299], [5.719, 9.681, 7.971], [0.351, 0.903, 11.724], [0.951, 8.924, 12.146], [4.353, 1.982, 7.978], [0.433, 1.247, 5.916], [5.031, 0.62, 5.868], [8.786, 10.09, 6.306], [10.211, 9.903, 11.686], [5.195, 8.353, 10.319], [3.678, 8.466, 12.424], [1.553, 7.498, 8.81], [9.752, 8.802, 6.043], [9.444, 0.815, 5.454], [1.853, 4.984, 5.477], [2.652, 4.127, 11.196], [0.084, 5.188, 10.042], [5.253, 8.191, 11.919], [9.805, 9.406, 10.176], [1.542, 1.705, 9.526], [7.342, 10.405, 11.948], [5.219, 2.53, 10.409], [0.121, 3.906, 9.047], [8.699, 10.322, 7.921], [7.567, 8.215, 9.089], [6.367, 5.364, 10.472], [6.06, 3.895, 12.534], [0.32, 6.624, 9.347], [2.746, 0.042, 11.116], [2.088, 3.343, 7.411], [1.254, 4.956, 11.161], [8.428, 9.595, 9.33], [4.465, 3.152, 9.095], [7.715, 3.106, 10.605], [6.777, 1.361, 12.366], [5.295, 6.881, 6.442], [1.404, 4.725, 15.903], [7.754, 0.531, 24.901], [7.426, 9.281, 23.088], [8.851, 4.046, 18.415], [6.901, 2.051, 20.44], [0.603, 8.069, 20.893], [10.195, 0.536, 24.85], [4.898, 9.287, 22.892], [1.237, 0.336, 18.592], [4.494, 3.827, 19.572], [1.064, 4.031, 23.377], [2.504, 4.029, 24.903], [4.945, 7.535, 24.85], [8.9, 5.781, 24.477], [1.932, 5.957, 20.186], [7.754, 4.031, 24.905], [2.177, 2.281, 23.089], [10.205, 1.9, 20.742], [6.797, 7.032, 19.267], [0.923, 3.704, 21.064], [3.686, 8.556, 14.89], [0.823, 1.526, 16.316], [2.504, 0.53, 24.903], [4.486, 3.996, 17.452], [3.79, 10.171, 19.467], [3.518, 4.351, 21.166], [7.426, 2.282, 23.09], [3.649, 5.78, 24.478], [3.65, 9.279, 24.477], [6.314, 4.032, 23.378], [5.842, 2.088, 16.458], [3.945, 6.267, 21.116], [8.193, 10.067, 18.663], [2.176, 9.281, 23.088], [10.173, 6.113, 14.601], [3.31, 8.183, 20.921], [8.858, 0.508, 20.342], [0.198, 4.911, 19.064], [2.408, 3.684, 18.984], [6.948, 9.755, 16.804], [8.388, 5.792, 19.309], [5.011, 1.952, 19.422], [10.348, 7.0, 19.471], [1.063, 0.531, 23.377], [8.9, 2.281, 24.478], [10.195, 4.036, 24.847], [10.149, 2.288, 22.893], [5.964, 7.484, 21.18], [7.755, 7.531, 24.902], [1.064, 7.531, 23.375], [8.9, 9.281, 24.477], [2.504, 7.529, 24.901], [10.148, 9.29, 22.891], [10.148, 5.79, 22.892], [5.058, 9.35, 20.793], [1.155, 0.541, 21.216], [6.193, 0.42, 21.326], [5.136, 0.582, 17.888], [2.176, 5.779, 23.088], [1.908, 9.527, 20.098], [6.314, 7.531, 23.377], [3.265, 3.238, 14.763], [6.313, 0.53, 23.376], [4.597, 9.096, 16.864], [7.427, 5.78, 23.091], [10.195, 7.536, 24.848], [8.656, 3.152, 20.26], [3.649, 2.28, 24.479], [4.899, 2.286, 22.894], [4.944, 4.035, 24.85], [4.945, 0.532, 24.849], [4.898, 5.789, 22.893], [2.666, 1.506, 15.368], [0.281, 1.048, 17.649], [5.783, 8.268, 14.992], [8.757, 8.179, 19.145], [6.452, 7.305, 17.256], [5.052, 5.882, 19.457], [3.486, 4.992, 15.679], [0.078, 5.468, 15.842], [6.958, 3.955, 17.689], [6.034, 8.559, 16.468], [6.321, 9.122, 19.219], [9.613, 0.095, 17.352], [7.102, 1.225, 18.584], [9.518, 4.654, 16.614], [1.757, 7.466, 17.15], [1.387, 8.16, 18.5], [3.498, 1.158, 17.041], [3.168, 10.389, 14.35], [1.501, 4.507, 19.863], [2.373, 2.648, 11.863], [5.812, 3.591, 16.679], [1.97, 8.5, 16.066], [5.688, 4.498, 15.477], [3.477, 6.602, 14.588], [10.24, 2.267, 18.496], [0.343, 6.727, 17.017], [2.882, 6.483, 17.289]]}, "structure_after_r2SCAN": {"cell_angstrom": [10.5, 10.5, 30.0], "elements": "O Si O Si O O O Si Si Si Si O O O O O O O Si O O O O O O O O Si Si O O O Si Si Si Si O O O O O Si O Si Si O O Si O O O Si Si Si O O Si O O O O O O O O O O Si Si O O Si O O O Hf Hf O O O O Hf Hf O O Hf O O O Hf Hf O Hf O O O O O O Hf Hf Hf O Hf Hf O O O O O O O O O Hf Hf Hf O O O O Hf Hf O O O Hf O O Hf O Hf Hf O Hf O O O O Hf O O O O Zr P O O O O Zr P O P O O O O P O O O P O P O O O O O O", "tags": "000111001000100001110011001000101100001100001110000111111100111110111110122111221122221221111121112222111211111111122221222222111121212122122222111111111111111111111111111", "positions_angstrom": [[5.39, 8.342, 5.728], [2.246, 3.444, 5.812], [2.34, 6.485, 7.796], [2.421, 9.006, 11.348], [9.05, 5.308, 10.536], [6.281, 9.324, 12.48], [1.194, 2.421, 5.095], [0.856, 8.887, 6.311], [7.713, 4.614, 9.959], [4.861, 2.137, 6.427], [2.404, 6.354, 6.167], [0.125, 1.775, 7.42], [8.831, 10.016, 12.524], [1.341, 10.381, 5.873], [5.27, 7.155, 8.044], [6.27, 3.005, 6.439], [5.158, 4.375, 8.287], [3.107, 3.823, 9.672], [1.774, 1.353, 11.053], [5.58, 6.758, 12.516], [3.773, 2.955, 5.52], [7.704, 4.504, 8.322], [5.064, 4.233, 20.731], [3.845, 5.011, 11.811], [3.962, 6.274, 5.798], [1.108, 8.76, 7.908], [2.434, 8.042, 10.056], [6.443, 4.4, 7.291], [5.823, 9.786, 6.342], [7.312, 9.922, 5.753], [7.464, 10.465, 10.326], [1.628, 7.661, 5.572], [5.461, 5.272, 11.887], [6.428, 2.692, 11.51], [0.986, 2.712, 8.4], [5.941, 8.342, 8.9], [6.418, 5.698, 6.299], [5.719, 9.681, 7.971], [0.349, 0.911, 11.703], [0.958, 8.922, 12.1], [4.353, 1.982, 7.978], [0.433, 1.247, 5.916], [5.031, 0.62, 5.868], [8.786, 10.09, 6.306], [10.207, 9.911, 11.668], [5.223, 8.352, 10.343], [3.636, 8.581, 12.391], [1.553, 7.498, 8.81], [9.752, 8.802, 6.043], [9.444, 0.815, 5.454], [1.853, 4.984, 5.477], [2.649, 4.122, 11.198], [0.082, 5.184, 10.046], [5.229, 8.229, 11.965], [9.805, 9.409, 10.163], [1.541, 1.712, 9.513], [7.344, 10.412, 11.953], [5.213, 2.54, 10.415], [0.121, 3.906, 9.047], [8.699, 10.322, 7.921], [7.57, 8.216, 9.074], [6.368, 5.386, 10.506], [6.058, 3.904, 12.547], [0.328, 6.624, 9.36], [2.736, 0.051, 11.005], [2.088, 3.343, 7.411], [1.241, 4.938, 11.171], [8.42, 9.597, 9.329], [4.463, 3.154, 9.097], [7.705, 3.121, 10.608], [6.782, 1.373, 12.365], [5.295, 6.881, 6.442], [0.324, 5.281, 15.413], [6.7, 0.972, 24.693], [6.371, 9.722, 22.879], [7.841, 4.464, 18.173], [5.854, 2.49, 20.217], [-0.432, 8.546, 20.633], [9.14, 0.977, 24.642], [3.843, 9.729, 22.683], [0.257, 0.72, 18.338], [3.462, 4.276, 19.308], [0.009, 4.472, 23.168], [1.448, 4.471, 24.695], [3.89, 7.977, 24.641], [7.845, 6.222, 24.268], [0.875, 6.414, 19.99], [6.699, 4.472, 24.697], [1.122, 2.722, 22.88], [9.172, 2.345, 20.546], [5.796, 7.446, 19.089], [-0.098, 4.13, 20.852], [2.846, 8.877, 14.662], [-0.169, 1.905, 16.088], [1.449, 0.971, 24.694], [3.471, 4.413, 17.189], [2.802, 10.601, 19.25], [2.438, 4.791, 20.891], [6.372, 2.724, 22.881], [2.594, 6.222, 24.269], [2.595, 9.721, 24.268], [5.259, 4.474, 23.17], [4.816, 2.478, 16.243], [2.901, 6.704, 20.904], [7.193, 10.484, 18.504], [1.121, 9.722, 22.88], [8.884, 6.644, 14.408], [2.287, 8.621, 20.71], [7.817, 0.953, 20.176], [-0.819, 5.327, 18.867], [1.38, 4.15, 18.723], [5.99, 10.16, 16.624], [7.37, 6.198, 19.064], [3.988, 2.4, 19.157], [9.356, 7.414, 19.237], [0.008, 0.972, 23.169], [7.845, 2.723, 24.27], [9.14, 4.478, 24.638], [9.094, 2.73, 22.684], [4.933, 7.908, 20.988], [6.7, 7.972, 24.694], [0.009, 7.973, 23.166], [7.845, 9.722, 24.269], [1.449, 7.971, 24.692], [9.093, 9.732, 22.683], [9.093, 6.231, 22.683], [4.043, 9.777, 20.59], [0.124, 0.979, 20.987], [5.139, 0.868, 21.111], [4.132, 0.98, 17.677], [1.122, 6.221, 22.88], [0.893, 9.963, 19.872], [5.259, 7.972, 23.168], [2.194, 3.553, 14.585], [5.258, 0.972, 23.168], [3.66, 9.42, 16.638], [6.372, 6.222, 22.882], [9.14, 7.978, 24.639], [7.618, 3.572, 20.012], [2.594, 2.722, 24.27], [3.844, 2.728, 22.686], [3.889, 4.476, 24.641], [3.89, 0.974, 24.64], [3.843, 6.231, 22.685], [1.647, 1.771, 15.083], [-0.716, 1.449, 17.429], [4.94, 8.643, 14.8], [7.746, 8.589, 18.969], [5.535, 7.698, 17.08], [4.014, 6.329, 19.238], [2.427, 5.341, 15.441], [-1.029, 5.961, 15.552], [5.947, 4.358, 17.428], [5.125, 8.942, 16.282], [5.32, 9.535, 19.027], [8.6, 0.509, 17.171], [6.089, 1.63, 18.379], [8.541, 5.055, 16.384], [0.768, 7.846, 16.901], [0.426, 8.542, 18.259], [2.503, 1.447, 16.741], [2.294, 10.674, 14.058], [0.502, 4.941, 19.667], [2.378, 2.635, 11.846], [4.8, 3.983, 16.423], [1.056, 8.855, 15.815], [4.668, 4.853, 15.195], [2.554, 6.946, 14.359], [9.262, 2.672, 18.283], [-0.678, 7.164, 16.759], [1.841, 6.801, 17.051]]}, "run_times": ["melt and quench of 2 cells with the learned potential PET-MAD, 64 runs (171 atoms): 2,041 to 5,690 s each on 4 vCPUs (AMD EPYC, Intel Xeon).", "r²SCAN relaxation, 128 runs (171 atoms): 149 to 889 s each on 16 vCPUs (AMD EPYC, Intel Xeon).", "HSE06 single point, 4 runs (171 atoms): 454 to 640 s each on 16 vCPUs (AMD EPYC, Intel Xeon)."]}